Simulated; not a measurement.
{"formula": "Rh8Zn5B4", "space_group": "Cmmm", "property": "surface energy and work function", "of": {"face": "(1 1 0)", "terminations": ["B, with Rh at 0.58 Å beneath it as cut", "Zn, with Rh at 0.53 Å beneath it as cut"]}, "method": {"name": "r²SCAN on a slab", "program": "dft", "known_error": "In our r²SCAN tests, work functions were 0.2 eV too low on average and up to 0.7 (37 faces of 16 crystals), and five elements' mean surface energies within 21% of measurement; compounds' are untested."}, "notes": ["The surface stress is rough: in our test on one face of a metal, it went from 0.8 to 1.9 N/m with the mesh and the thickness.", "The cut breaks 29.8 Rh–Zn (2.57 to 2.70 Å), 11.2 Rh–Rh (2.79 to 3.02 Å), 7.4 Rh–B (2.20 Å), 7.4 Zn–B (2.65 to 2.72 Å) and 3.7 Zn–Zn (2.98 Å) bonds per nm², for the two new faces together.", "The slab's two sides differ, so its energy and stress are their means, and any pair of numbers is in the order of the terminations.", "The slab is bare and stoichiometric. A learned potential (PET-OMat) chose its cut and starting positions, from which r²SCAN relaxed it, with its middle held. A reconstruction may have been missed, and no other thickness was tried."], "values": {"mean_surface_energy_J_per_m2": 1.86, "work_function_eV": [5.06, 4.38], "mean_tensile_surface_stress_averaged_over_directions_N_per_m": 1.9, "outer_atoms_move_out_from_slab_middle_A": [{"B": -0.51}, {"Zn": -0.31}]}, "structure": {"cell": {"a": 8.422, "b": 16.947, "c": 2.838}, "sites": [["Rh", "4e", 0.25, 0.25, 0], ["Rh", "4i", 0, 0.1219, 0], ["Rh", "8p", 0.1736, 0.4072, 0], ["Zn", "2c", 0.5, 0, 0.5], ["Zn", "4h", 0.1466, 0, 0.5], ["Zn", "4j", 0, 0.304, 0.5], ["B", "8q", 0.1879, 0.155, 0.5]], "relaxed_in": "r²SCAN", "starting_structure": "a calculated one from the Materials Project", "slab": {"atoms": 34, "thickness_A": 15.1, "surface_cell": {"a": 2.84, "b": 9.46, "gamma": 90.0}}}, "ground_state": {"method": "r²SCAN", "program": "dft", "energy_above_hull_meV_per_atom": 5, "magnetic_order": "none"}, "notes_on_the_results": {"notes": ["Another cut of this face gives 1.87 J/m², as the mean of its two sides."]}, "run_times": {"this_property": ["The learned potential PET-OMat, first guess at the structure, which DFT may not use (17 atoms): 8 s on 4 vCPUs (AMD EPYC).", "The learned potential PET-OMat, screening and relaxations of candidate slabs, 3 runs (at most 112 atoms): from 1.9 min (1 face) to 5.6 min (13 faces) on 16 vCPUs (AMD EPYC), summing to 9.3 min.", "r²SCAN relaxation in a fixed cell, 6 runs (cell with vacuum): from 45 s (34 atoms, 65 k-points, 5 steps) to 99 s (68 atoms, 39 k-points, 6 steps) on 16 vCPUs (AMD EPYC), summing to 7.7 min.", "r²SCAN single point, 10 runs: from 34 s (17 atoms, 1,120 k-points) to 2.2 min (51 atoms, 80 k-points, cell with vacuum) on 16 vCPUs, summing to 12 min.", "Together these used 7.9 vCPU-hours.", "These runs were for 6 cuts of its faces together."]}}